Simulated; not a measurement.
{"formula": "SnCl4·8H2O", "space_group": "C2/c", "property": "relaxed structure and formation energy", "method": {"name": "r²SCAN+rVV10", "program": "dft", "known_error": "On molecular and organic crystals with hydrogen in our tests, none with a Hubbard U, it put 14 formation energies 0.1 eV per atom below their measured enthalpies, and made volumes 5% too small, on average. Its competing phases and elements may have used any of our builds. Put on one zero, their energies agreed within 0.13 meV per atom in nine of ten, but about one magnetic run in fifty ended in another state."}, "notes": ["The values with spin–orbit coupling rest on a further run, with no atom moved. All the others leave it out.", "The hull is built from a list of measured and predicted phases of these elements, in the same method. Most of those were relaxed by a learned potential and then loosely by DFT, which in a few left the potential's cell as it was.", "The formation energy leaves out zero-point energy, which matters with so much hydrogen.", "The cohesive energy is relative to free atoms, and not to free molecules.", "A label such as O1 counts that element's sites, in the structure's order.", "Our list of phases has no other structure of this formula, so none was compared.", "In a crystal of molecules, the gap in r²SCAN+rVV10 was typically 35 to 45% narrower than by G₀W₀ in our tests."], "values": {"formation_energy_eV_per_atom": -1.125, "energy_above_hull_meV_per_atom": 0, "cohesive_energy_eV_per_atom": 3.5, "band_gap_eV": 4.07, "gap_is_direct": false, "least_direct_gap_eV": 4.17, "density_g_per_cm3": 2.1, "volume_Å3_per_atom": 11.05, "magnetic_order": "none", "formation_energy_with_spin_orbit_eV_per_atom": -1.124, "band_gap_with_spin_orbit_eV": 4.07, "least_direct_gap_with_spin_orbit_eV": 4.16, "dimensions_of_bonding": 0, "is_polar": false, "nearest_neighbours_Å": {"O–H": 0.97, "Sn–O": 2.11, "H–Cl": 2.26, "Sn–Cl": 2.41}, "neighbours": {"Sn": "2 O at 2.11 Å (89° apart) and 4 Cl (2 at 2.41 and 2 at 2.42 Å) [SnO₂Cl₄ octahedron, angles 84 to 95°]", "O1": "2 H at 1.01 Å (112° apart) and 1 Sn at 2.11 Å", "O2, O3 and O4": "2 H at 0.97 to 1.00 Å (106 to 108° apart)", "H1, H2, H4, H6 and H8": "1 O at 0.99 to 1.01 Å, facing 1 O at 1.55 to 1.72 Å (O–H···O 167 to 174°)", "H3 and H5": "1 O at 0.97 Å, facing 1 Cl at 2.26 to 2.47 Å (O–H···Cl 141 to 167°)", "H7": "1 O at 0.98 Å, facing 1 O at 1.81 Å (O–H···O 165°)", "Cl1": "1 H at 2.26 Å (bonded to another atom) and 1 Sn at 2.42 Å", "Cl2": "1 Sn at 2.41 Å"}, "lowest_mixture_of_other_formulas": [{"formula": "(H3O)2SnCl6·8H2O", "space_group": "P2_1/c", "share_of_atoms": 0.897, "formation_energy_eV_per_atom": -1.094, "structure_is_from": "the Materials Project"}, {"formula": "H2O", "space_group": "R-3", "share_of_atoms": 0.069, "formation_energy_eV_per_atom": -1.067, "structure_is_from": "the Materials Project"}, {"formula": "SnO2", "space_group": "P4_2/mnm", "share_of_atoms": 0.035, "formation_energy_eV_per_atom": -1.953, "structure_is_from": "the Materials Project"}], "energy_above_that_mixture_meV_per_atom": -3}, "measured": ["Measured at 200 K: a = 16.022 Å, b = 7.853 Å, c = 12.677 Å and β = 119.74° (Hennings et al., Acta Crystallographica E, 2014; COD 2240179). The relaxed volume is 7.4% smaller. In the measured cell, the relaxed fractional coordinates put every atom but H within 0.17 Å of its measured place, and every H within 0.25 Å. A measured place of H is often rough, above all where it was found with X-rays, which hardly see H and put it too near the atom that it is bonded to.", "Measured: volume 11.94 Å³/atom (200 K, diffraction)."], "structure": {"cell": {"a": 15.403, "b": 7.899, "c": 12.251, "beta": 120.65}, "sites": [["Sn", "4e", 0, 0.1258, 0.25], ["O", "8f", 0.0033, 0.0635, 0.6311], ["O", "8f", 0.1114, 0.3249, 0.9169], ["O", "8f", 0.173, 0.1145, 0.645], ["O", "8f", 0.2497, 0.3055, 0.8484], ["H", "8f", 0.0378, 0.169, 0.8828], ["H", "8f", 0.0681, 0.0886, 0.632], ["H", "8f", 0.0805, 0.436, 0.9041], ["H", "8f", 0.1579, 0.3277, 0.8831], ["H", "8f", 0.174, 0.1677, 0.5744], ["H", "8f", 0.2103, 0.1901, 0.7201], ["H", "8f", 0.1964, 0.2516, 0.0764], ["H", "8f", 0.2228, 0.0831, 0.1552], ["Cl", "8f", 0.0147, 0.3358, 0.116], ["Cl", "8f", 0.1805, 0.0963, 0.3822]], "relaxed_in": "r²SCAN+rVV10", "before_relaxation": {"source": "a measured one from the Crystallography Open Database", "space_group": "C2/c", "cell": {"a": 16.022, "b": 7.853, "c": 12.677, "beta": 119.74}, "sites": [["Sn", "4e", 0, 0.1338, 0.25], ["O", "8f", 0.0071, 0.0623, 0.6414], ["O", "8f", 0.1131, 0.3211, 0.9228], ["O", "8f", 0.1666, 0.1224, 0.6415], ["O", "8f", 0.2492, 0.3119, 0.8494], ["H", "8f", 0.03, 0.146, 0.876], ["H", "8f", 0.0574, 0.086, 0.641], ["H", "8f", 0.085, 0.414, 0.914], ["H", "8f", 0.145, 0.326, 0.887], ["H", "8f", 0.163, 0.169, 0.58], ["H", "8f", 0.195, 0.19, 0.701], ["H", "8f", 0.209, 0.249, 0.096], ["H", "8f", 0.23, 0.095, 0.159], ["Cl", "8f", 0.0159, 0.3377, 0.1205], ["Cl", "8f", 0.1702, 0.1074, 0.3766]]}}, "notes_on_the_results": {"notes": ["DFT reaches this structure both by itself and after a learned potential has taken the relaxation's first steps. No distortion of lower symmetry was looked for, except any that an order of spins or orbitals brings, so the crystal may be unstable against one.", "Its volume ends 7% smaller than in the measured structure from which it began. The calculation leaves out thermal and zero-point expansion.", "The strongest bonds, judged by their lengths, form separate SnO₂H₄Cl₄ and H₂O groups, and the shortest contact between those is O–H at 1.55 Å. Between atoms other than H it is O–O at 2.56 Å.", "The formation energy is relative to grey Sn, O₂ molecules, H₂ molecules and Cl₂ molecules.", "The relaxed crystal is itself among the listed phases, one from the Materials Project, and the Materials Project or the COD lists a sample in its space group.", "No moments survive from a start with parallel spins.", "The band gap is indirect, from the zone-boundary point k = (1, 0, 0) to Γ. The least direct gap lies at Γ. Here k is in the reciprocal axes of the conventional cell."]}, "run_times": {"relaxation_and_ground_state": ["The learned potential PET-MAD, first guess at the structure, which DFT may not use (58 atoms): 18 s on 4 vCPUs (AMD EPYC).", "r²SCAN+rVV10 single point, 3 runs (58 atoms): from 6 s (12 k-points) to 15 s (18 k-points, spin-polarised) on 16 vCPUs (AMD EPYC), summing to 29 s.", "r²SCAN+rVV10 relaxation, 4 runs (58 atoms): from 11 s (12 k-points, 4 steps) to 20 s (12 k-points, 8 steps) on 16 vCPUs (AMD EPYC), summing to 69 s.", "r²SCAN+rVV10 single point with band energies, 2 runs (58 atoms, 18 k-points): 8 s (bands at 10 k-points) and 19 s (bands at 53 k-points) on 16 vCPUs (AMD EPYC).", "r²SCAN+rVV10+SOC single point with band energies (58 atoms, 12 k-points, bands at 12 k-points): 25 s on 16 vCPUs (AMD EPYC).", "Together these used 41 vCPU-minutes."]}}